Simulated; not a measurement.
{"formula": "RbLaSe2", "space_group": "P6_3/mmc", "property": "spin–orbit splittings at the band edges", "method": {"name": "r²SCAN with spin–orbit coupling", "program": "dft", "known_error": "In our tests on 11 semiconductors with no atom heavier than tellurium, r²SCAN's split-off energies were typically 5% under the measured ones (in Carrier and Wei, arXiv:cond-mat/0403409), while its gaps are usually too narrow, and its spin splittings have had only one test against measurement (Sakano et al., arXiv:1205.3005)."}, "notes": ["The bands, and so the gap, were made self-consistent with spin–orbit coupling, with no atom moved.", "The crystal has an inversion, which with time reversal keeps every level twofold, so no band's spins are split.", "The remaining notes are on the crystal's structure and ground state.", "The gap in r²SCAN+rVV10 is typically 20 to 30% too narrow, by our tests."], "values": {"r²SCAN_gap_without_the_coupling_eV": 2.68, "r²SCAN_gap_with_the_coupling_eV": 2.55, "valence_top_at": "Γ", "conduction_bottom_at": "M", "valence_spin_splitting_meV": 0, "valence_spin_splitting_coefficient_α_eV_Å": 0, "conduction_spin_splitting_meV": 0, "conduction_spin_splitting_coefficient_α_eV_Å": 0}, "structure": {"cell": {"a": 4.43, "c": 15.832}, "sites": [["Rb", "2c", "1/3", "2/3", 0.25], ["La", "2a", 0, 0, 0], ["Se", "4f", "1/3", "2/3", 0.6023]], "relaxed_in": "r²SCAN+rVV10", "starting_structure": "a calculated one from the Alexandria database"}, "ground_state": {"method": "r²SCAN+rVV10", "program": "dft", "energy_above_hull_meV_per_atom": 0, "magnetic_order": "none"}, "notes_on_the_results": {"notes": ["Without the coupling, neither edge is a threefold level that lies clear of the other bands, so no split-off energy is given."]}, "run_times": {"this_property": ["r²SCAN single point, 2 runs (8 atoms): 7 s (50 k-points) and 9 s (243 k-points) on 4 vCPUs (Intel Xeon).", "r²SCAN single point with band energies, 2 runs (8 atoms, 50 k-points): 7 s (bands at 16 k-points) and 12 s (bands at 48 k-points) on 4 vCPUs (Intel Xeon).", "r²SCAN+SOC single point with band energies (8 atoms, 50 k-points, with a search for the band edges over many further k-points): 14 s on 16 vCPUs (Intel Xeon).", "Together these used 6.1 vCPU-minutes."]}}